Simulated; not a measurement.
{"formula": "CsCuScF6", "space_group": "Imma", "property": "magnetic ground state among collinear orders", "method": {"name": "r²SCAN", "program": "dft", "known_error": "On insulators without a U in our tests, it told rightly whether a magnet has a net moment or is an antiferromagnet in 124 of 135, missed measured ordered moments by 0.4 μB on average, and gave an order to 9 of 22 that really have none. Its competing phases and elements may have used any of our builds. Put on one zero, their energies agreed within 0.13 meV per atom in nine of ten, but about one magnetic run in fifty ended in another state."}, "notes": ["The moments are spins alone, and a site's is that within a sphere whose radius is about 0.4 of its atom's shortest bond."], "caution": "Some of these results are doubtful; see the notes after them.", "structure": {"cell": {"a": 7.154, "b": 7.696, "c": 10.831}, "sites": [["Cs", "4e", 0, 0.25, 0.5991], ["Cu", "4c", 0.25, 0.25, 0.25], ["Sc", "4a", 0, 0, 0], ["F", "4e", 0, 0.25, 0.3031], ["F", "4e", 0, 0.25, 0.9349], ["F", "16j", 0.2033, 0.056, 0.1199]], "relaxed_in": "r²SCAN", "starting_structure": "a calculated one from the Materials Project"}, "values": {"magnetic_order": "antiferromagnetic", "kind_of_order_is_decided_in_this_method": true, "net_moment_μB_per_formula_unit": 0.0, "site_moments_μB": {"Cu": [0.77, -0.77]}, "list_of_orders": [{"order": "the ground state's order (spins opposed in all of the Cu–Cu pairs at 3.57 Å and all at 6.65 Å)", "energy_meV_per_magnetic_atom": -33}, {"order": "spins opposed in all of the Cu–Cu pairs at 3.57 Å and half at 6.65 Å", "energy_meV_per_magnetic_atom": -33}, {"order": "spins opposed in all of the Cu–Cu pairs at 3.57 Å and none at 6.65 Å", "energy_meV_per_magnetic_atom": -33}, {"order": "spins opposed in half of the Cu–Cu pairs at 3.57 Å and none at 6.65 Å", "energy_meV_per_magnetic_atom": -16.5}, {"order": "parallel spins", "energy_meV_per_magnetic_atom": 0}]}, "ground_state": {"method": "r²SCAN", "program": "dft", "energy_above_hull_meV_per_atom": 5}, "notes_on_the_results": {"notes": ["By their coarse meshes of k-points, the list's energies can be several meV off.", "Spins are opposed in all of the Cu–Cu pairs at 3.58 Å. The spins form alternating (101) layers, 3.0 Å apart. The pairs that F bridges at over 140° are Cu–F–Cu at 3.58 Å (144°), all opposed.", "This is the lowest state found from nine collinear starts. The list's distances and energies, per Cu, are from rougher runs with fewer k-points, on the structure relaxed from parallel spins. With the two compared states relaxed and with the full k-points, this state lies 35 meV per Cu below parallel spins. The list leaves out further states, from −16.4 up.", "Without a U, the gap in r²SCAN of a compound with moments on an open d shell can be several times too narrow."]}}